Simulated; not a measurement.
{"formula": "YFe10Si2", "space_group": "Immm", "property": "magnetocrystalline anisotropy and orbital moments", "method": {"name": "r²SCAN with spin–orbit coupling, in the projected form, by second variation, summed by tetrahedra, without the spins' canting", "program": "dft", "known_error": "On 20 ferromagnetic metals in our tests, given their measured structures and orders, it had the measured easy direction for 16 and the anisotropy constant within a factor of two for 10, but another order can reverse its sign. r²SCAN has no unique form for spins that can tilt. On 60 random magnets with small cells, in the DFT code but with smearing, older PAW data and coarser k-meshes, the spin–orbit part in its multicollinear form, which we trust less, differed from the projected form's by a median of 21%, and had the other sign for 6."}, "notes": ["The anisotropy is for 0 K, and includes the dipolar energy. We haven't tested the orbital moments against measurements.", "An element's sites are numbered as they come in the structure.", "The remaining notes are on the crystal's structure and ground state.", "r²SCAN puts the magnetic metals Cr, Fe and Co too low in energy beside many of their compounds, so one that has been made can seem unstable, most of all where that element is among its competing phases.", "r²SCAN can give a metal moments that are too large, or that the real one lacks, and can choose the wrong order."], "caution": "Some of these results are doubtful; see the notes after them.", "structure": {"cell": {"a": 4.776, "b": 8.366, "c": 8.423}, "sites": [["Y", "2a", 0, 0, 0], ["Fe", "4g", 0, 0.3557, 0], ["Fe", "4h", 0, 0.2843, 0.5], ["Fe", "4i", 0, 0, 0.3594], ["Fe", "8k", 0.25, 0.25, 0.25], ["Si", "4j", 0.5, 0, 0.2335]], "relaxed_in": "r²SCAN", "starting_structure": "a calculated one from the Materials Project"}, "values": {"anisotropy_constant_MJ_per_m3": 0.025, "anisotropy_energy_meV_per_magnetic_atom": 0.0027, "easy_axis": "c", "hard_axis": "b", "direction_is_clear_of_the_k_point_error": false, "spin_magnetisation_T": 1.68, "orbital_moments_μB": {"spins along c": {"Y": -0.009, "Fe1": 0.059, "Fe2": 0.049, "Fe3": 0.05, "Fe4": 0.047, "Si": -0.002}, "spins along a": {"Y": -0.011, "Fe1": 0.054, "Fe2": 0.048, "Fe3": 0.052, "Fe4": 0.045, "Si": -0.003}}}, "measured": ["Measured on YFe10Si2 (ThMn12 type, I4/mmm): saturation moment per atom 1.004 μB (293 K).", "Measured on YFe10Si2 (ThMn12 type, I4/mmm): saturation moment per atom 1.082 μB (77 K)."], "ground_state": {"method": "r²SCAN", "program": "dft", "energy_above_hull_meV_per_atom": 38, "magnetic_order": "ferromagnetic"}, "notes_on_the_results": {"notes": ["Spin–orbit coupling is added to the collinear state by second variation. In r²SCAN the spin moments within atomic spheres are Y −0.30, Fe1 2.79, Fe2 2.73, Fe3 2.86, Fe4 2.40, Si −0.11 μB. The magnetic atoms are taken to be those of Fe1, Fe2, Fe3 and Fe4.", "The easiest direction comes out as c. Spins along a cost 0.0027 meV per magnetic atom more, and along b, the hardest, 0.0209. The barrier between the first two is K = 0.0254 MJ/m³, to within about 0.0181 from the k-points and how they are summed. K is too near its error, so which direction is easier isn't settled.", "In meV per magnetic atom, the energy along a less that along c is made of +0.0025 from spin–orbit coupling in second variation with smearing, +0.0038 from removing the smearing and −0.0036 from the dipolar fields between the atoms (without a sample's shape). Half the change in each element's spin–orbit energy is Y +0.0029, Fe −0.0011, Si +0.0002. That splits what two elements cause together equally between them, and would add up to the first part if second order were exact. The shares leave out what removing the smearing adds, so they are at best a rough guide to which element causes the anisotropy.", "Orbital moments are means over a site's atoms, projected on orthogonalised (Löwdin) atomic orbitals, in second variation, and positive where parallel to the atom's spin.", "The anisotropy field 2|K|/M would be 0.0380 T and the hardness 0.11, but no field, magnetic hardness or energy product is given as a value, since K's sign isn't settled.", "The dipolar part is summed over the spin density of the run without spin–orbit coupling. It leaves out each atom's field on itself, taking an atom to be all the points that lie nearest to it. With touching spheres as the atoms, it would be −0.0034 meV per magnetic atom, in place of −0.0036.", "In its projected form, r²SCAN sees the spin density only along the direction that is being tested, so a tilt of the spins away from that direction has no exchange field. Symmetry lets the spins cant when they lie along some of these directions. The projected form leaves out the energy of that canting, which can exceed the whole anisotropy, and reverse its sign.", "The finest k-mesh has 3,000 points. The directions' energies are summed on it by tetrahedra, which have no smearing but converge more slowly with the k-mesh. The density, the spin and orbital moments and the elements' shares have a Gaussian smearing of 0.1 eV. The PAW data and the cutoff, of 561 eV, are the defaults of the DFT code."]}, "run_times": {"this_property": ["r²SCAN single point (13 atoms, 375 k-points, spin-polarised): 33 s on 8 vCPUs (Intel Xeon).", "NumPy and SciPy, dipolar sum over the spin density: 6 s on 8 vCPUs (Intel Xeon).", "r²SCAN single point with force-theorem magnetic anisotropy, continued from the converged state (13 atoms, 375 k-points, 3,000-point k-mesh for the non-self-consistent bands, spin-polarised): 6.6 min on 8 vCPUs (Intel Xeon).", "Together these used 58 vCPU-minutes."]}}